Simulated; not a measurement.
{"formula": "NiRh5S8", "space_group": "F-43m", "property": "Bader charges", "method": {"name": "r²SCAN, with Bader's analysis of the density", "program": "our DFT code", "known_error": "In our tests on over 100 crystals, our DFT code's and VASP's mean charges of an element differed by 0.01 e in the median, and by about 0.3 e at most, in perchlorates, where our DFT code's match a calculation with all the electrons."}, "notes": ["Sites are numbered by element in the order of the structure's list, and are given only where an element's atoms differ by 0.05 e or more.", "A Bader charge is not an oxidation state: in a salt it's usually smaller, and in an alloy it also counts how the atoms share the space.", "Our own script averages the atoms' charges, and gives any maximum of the density on a bond between two like atoms of a non-metal or metalloid to those atoms.", "Electrons between the atoms, as in an electride, count as an atom's unless the density has a maximum there."], "structure": {"cell": {"a": 9.741}, "sites": [["Ni", "4a", 0, 0, 0], ["Rh", "4c", 0.25, 0.25, 0.25], ["Rh", "16e", 0.627, 0.627, 0.627], ["S", "16e", 0.3836, 0.3836, 0.3836], ["S", "16e", 0.8702, 0.8702, 0.8702]], "relaxed_in": "r²SCAN", "starting_structure": "a calculated one from the Alexandria database"}, "values": {"mean_charges_e": {"Ni": 0.54, "Rh": 0.55, "S": -0.41}, "charges_of_unlike_sites_e": {"Rh1": 0.42, "Rh2": 0.58, "S1": -0.37, "S2": -0.45}, "mean_basin_volumes_Å3": {"Ni": 13.1, "Rh": 14.6, "S": 18.1}}, "ground_state": {"method": "r²SCAN", "program": "our DFT code", "energy_above_hull_meV_per_atom": 37, "magnetic_order": "none"}, "run_times": {"this_property": ["Our DFT code, r²SCAN single point with Bader charges (14 atoms, 7×7×7 k-mesh): 28 s on 4 vCPUs (AMD EPYC)."]}}